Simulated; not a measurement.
{"formula": "Zr4SnC2", "space_group": "Cmcm", "property": "Bader charges", "method": {"name": "r²SCAN, with Bader's analysis of the density", "program": "our DFT code", "known_error": "In our tests on over 100 crystals, our DFT code's and VASP's mean charges of an element differed by 0.01 e in the median, and by about 0.3 e at most, in perchlorates, where our DFT code's match a calculation with all the electrons."}, "notes": ["Sites are numbered by element in the order of the structure's list, and are given only where an element's atoms differ by 0.05 e or more.", "A Bader charge is not an oxidation state: in a salt it's usually smaller, and in an alloy it also counts how the atoms share the space.", "Our own script averages the atoms' charges, and gives any maximum of the density on a bond between two like atoms of a non-metal or metalloid to those atoms.", "Electrons between the atoms, as in an electride, count as an atom's unless the density has a maximum there.", "The values leave out spin–orbit coupling."], "structure": {"cell": {"a": 3.467, "b": 11.548, "c": 12.146}, "sites": [["Zr", "4a", 0, 0, 0], ["Zr", "4c", 0, 0.4108, 0.25], ["Zr", "8f", 0, 0.2592, 0.6017], ["Sn", "4c", 0, 0.1084, 0.25], ["C", "8f", 0, 0.3647, 0.0602]], "relaxed_in": "r²SCAN", "starting_structure": "a calculated one from the Alexandria database"}, "values": {"mean_charges_e": {"Zr": 1.49, "Sn": -1.6, "C": -2.19}, "charges_of_unlike_sites_e": {"Zr1": 1.78, "Zr2": 1.14, "Zr3": 1.53}, "mean_basin_volumes_Å3": {"Zr": 14.9, "Sn": 30.0, "C": 16.0}}, "ground_state": {"method": "r²SCAN", "program": "our DFT code", "energy_above_hull_meV_per_atom": 77, "magnetic_order": "none"}, "run_times": {"this_property": ["Our DFT code, r²SCAN single point with Bader charges (14 atoms, 384 k-points): 8 s on 16 vCPUs (AMD EPYC)."]}}